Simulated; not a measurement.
{"formula": "Ti2Fe2RhPtGa2", "space_group": "P-4m2", "property": "altermagnetism and spin splitting", "method": {"name": "r²SCAN", "program": "dft", "known_error": "Its classing of a given order agreed with a second analysis for all 137 antiferromagnets in our tests, so it is as sure as the calculated order and structure."}, "notes": ["The values leave out spin–orbit coupling.", "The remaining notes are on the crystal's structure and ground state.", "r²SCAN puts the magnetic metals Cr, Fe and Co too low in energy beside many of their compounds, so one that has been made can seem unstable, most of all where that element is among its competing phases.", "r²SCAN can give a metal moments that are too large, or that the real one lacks, and can choose the wrong order."], "caution": "The crystal's structure or ground state is in some doubt; see the notes after the results.", "structure": {"cell": {"a": 4.225, "c": 6.109}, "sites": [["Ti", "2g", 0, 0.5, 0.2451], ["Fe", "1a", 0, 0, 0], ["Fe", "1c", 0.5, 0.5, 0.5], ["Rh", "1b", 0.5, 0.5, 0], ["Pt", "1d", 0, 0, 0.5], ["Ga", "2g", 0, 0.5, 0.7535]], "relaxed_in": "r²SCAN", "starting_structure": "a calculated one from the Open Quantum Materials Database"}, "values": {"is_altermagnet": false, "largest_spin_moment_within_a_sphere_μB": 2.1}, "ground_state": {"method": "r²SCAN", "program": "dft", "energy_above_hull_meV_per_atom": 52, "magnetic_order": "antiferromagnetic"}, "notes_on_the_results": {"notes": ["In the calculated order, spins are opposed in half of the Fe1–Fe1 pairs at 4.23 Å and in all of the Fe2–Fe2 pairs at 4.23 Å. An element's sites are numbered as they come in the structure. The real crystal's pattern can be another.", "It isn't an altermagnet, since a translation takes one spin's atoms to the other's, which makes the two spins' bands the same at every k-point. None of the orders that were searched is one.", "The remaining notes are on the crystal's structure and ground state.", "In its magnetic order, a distortion shifts atoms by up to 0.01 Å, which is averaged out in the structure that is given."]}}